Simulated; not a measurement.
{"formula": "C26H18N6O12", "space_group": "P-1", "property": "band gap", "method": {"name": "HSE06, without phonons or spin–orbit coupling, but for the values that name the coupling", "program": "dft", "known_error": ""}, "notes": ["Coordinates of k are in the reciprocal axes of the conventional cell."], "values": {"band_gap_eV": 2.96, "gap_type": "indirect, but nearly direct", "valence_top_at": "zone-boundary point k = (0.5, −0.5, 0.5)", "conduction_bottom_at": "zone-boundary point k = (0, 0.5, 0)", "least_direct_gap_eV": 2.98, "least_direct_gap_at": "zone-boundary point k = (0.5, −0.5, 0.5)", "band_gap_with_spin_orbit_eV": 2.96}, "structure": {"cell": {"a": 4.664, "b": 9.211, "c": 14.598, "alpha": 104.98, "beta": 94.99, "gamma": 94.4}, "sites": [["C", "2i", 0.0107, 0.2528, 0.1789], ["C", "2i", 0.065, 0.7911, 0.2766], ["C", "2i", 0.07, 0.716, 0.4475], ["C", "2i", 0.0751, 0.6532, 0.954], ["C", "2i", 0.1052, 0.1756, 0.5672], ["C", "2i", 0.1025, 0.1403, 0.6538], ["C", "2i", 0.1154, 0.2562, -0.0021], ["C", "2i", 0.1947, 0.1553, 0.1333], ["C", "2i", 0.2316, 0.6797, 0.2927], ["C", "2i", 0.2344, 0.641, 0.379], ["C", "2i", 0.2511, 0.1553, 0.0405], ["C", "2i", 0.4158, 0.6028, 0.2175], ["C", "2i", 0.4402, 0.0562, 0.9861], ["H", "2i", 0.0342, 0.7386, 0.7484], ["H", "2i", 0.0679, 0.8234, 0.2106], ["H", "2i", 0.1626, 0.2642, 0.9279], ["H", "2i", 0.1977, 0.5794, 0.9853], ["H", "2i", 0.2374, 0.1216, 0.5137], ["H", "2i", 0.2994, 0.0843, 0.1718], ["H", "2i", 0.2737, 0.5822, 0.8253], ["H", "2i", 0.365, 0.5546, 0.3918], ["H", "2i", 0.4801, 0.0782, 0.9185], ["O", "2i", 0.0828, 0.2588, 0.4039], ["O", "2i", 0.2558, 0.5961, 0.5566], ["O", "2i", 0.2901, 0.0002, 0.75], ["O", "2i", 0.4294, 0.6488, 0.1449], ["O", "2i", 0.4335, 0.9686, 0.6097], ["O", "2i", 0.4577, 0.5035, 0.7618], ["N", "2i", 0.082, 0.6813, 0.5402], ["N", "2i", 0.1214, 0.6559, 0.8652], ["N", "2i", 0.2877, 0.028, 0.6723]], "relaxed_in": "r²SCAN+rVV10", "starting_structure": "a measured one from the Crystallography Open Database"}, "ground_state": {"method": "r²SCAN+rVV10", "program": "dft", "energy_above_hull_meV_per_atom": 427, "band_gap_eV": 2.14, "magnetic_order": "none"}, "notes_on_the_results": {"notes": ["Spin–orbit coupling doesn't change the gap in r²SCAN on this structure, and so is taken not to change HSE06's.", "The remaining notes are on the crystal's structure and ground state.", "Its volume ends 5% smaller than in the measured structure from which it began. The calculation leaves out thermal and zero-point expansion."]}, "run_times": {"this_property": ["HSE06 single point with band energies (62 atoms, 20 k-points, bands at 9 k-points): 63 s on 32 vCPUs (Intel Xeon).", "r²SCAN single point, 2 runs (62 atoms): 9 s (20 k-points) and 23 s (84 k-points) on 16 vCPUs (Intel Xeon).", "r²SCAN single point with band energies, 2 runs (62 atoms, 20 k-points): 25 s (bands at 101 k-points) and 33 s (bands at 52 k-points) on 16 vCPUs.", "r²SCAN+SOC single point with band energies (62 atoms, 20 k-points, with a search for the band edges over many further k-points): 18 s on 16 vCPUs (AMD EPYC).", "Together these used 62 vCPU-minutes.", "Of these, the runs added for a study of the band edges with spin–orbit coupling (methods run: r²SCAN, r²SCAN+SOC) used 29 vCPU-minutes.", "A calculation may also rest on runs that weren't added for it."]}}